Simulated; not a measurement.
{"formula": "Ti2WRh9", "space_group": "R3m", "property": "electric field gradients and quadrupole couplings", "method": {"name": "r²SCAN", "program": "dft", "known_error": "In our tests on 74 crystals, 83 quadrupole couplings of various elements lay typically 10% from the measured ones, and within 25% four times in five, though small ones can be far off."}, "notes": ["The gradients are for atoms at rest. Vzz is the tensor's principal value of largest size. A coupling is the size of eQVzz/h, for the isotope's tabulated quadrupole moment Q (Stone, IAEA, INDC(NDS)-0833, 2021). A site's number counts its element's sites in the structure's order.", "Spin–orbit coupling is left out, which can move the gradients at and beside W. In our tests it moved some heavy elements' by next to nothing, and Bi's in Bi₂Se₃ by over half.", "We haven't compared a gradient at W with measurement, so the known error doesn't cover it."], "caution": "Some of these results are doubtful; see the notes after them.", "values": {"sites": {"Ti1": {"Vzz_1e21_V_per_m2": -0.36, "asymmetry": 0.0, "Vzz_axis": "along c", "isotope": "49Ti", "quadrupole_coupling_size_MHz": 2.15, "highest_NQR_line_MHz": 0.46}, "Ti2": {"Vzz_1e21_V_per_m2": -0.57, "asymmetry": 0.0, "Vzz_axis": "along c", "isotope": "49Ti", "quadrupole_coupling_size_MHz": 3.38, "highest_NQR_line_MHz": 0.725}, "W": {"Vzz_1e21_V_per_m2": -5.06, "asymmetry": 0.0}, "Rh1": {"Vzz_1e21_V_per_m2": 2.54, "asymmetry": 0.92}, "Rh2": {"Vzz_1e21_V_per_m2": -4.71, "asymmetry": 0.22}, "Rh3": {"Vzz_1e21_V_per_m2": 2.83, "asymmetry": 0.82}}}, "structure": {"cell": {"a": 5.428, "c": 19.728}, "sites": [["Ti", "3a", 0, 0, 0], ["Ti", "3a", 0, 0, 0.2199], ["W", "3a", 0, 0, 0.4388], ["Rh", "9b", 0.1652, 0.8348, 0.7752], ["Rh", "9b", 0.1659, 0.8341, 0.5521], ["Rh", "9b", 0.1682, 0.8318, 0.3306]], "relaxed_in": "r²SCAN", "starting_structure": "a calculated one, made by putting other elements into a structure from the Materials Project or the Crystallography Open Database and relaxing it with the learned potential PET-OMat"}, "ground_state": {"method": "r²SCAN", "program": "dft", "energy_above_hull_meV_per_atom": 7, "magnetic_order": "none"}, "notes_on_the_results": {"notes": ["At W, Rh1, Rh2 and Rh3, a coarser mesh of k-points may change the gradient by up to a quarter, or by 0.04 × 10²¹ V/m² where it is small.", "Where the asymmetry is near 1, Vzz's sign and axis say little.", "The remaining notes are on the crystal's structure and ground state.", "The crystal lies 7 meV per atom above another structure of this formula, one from Alexandria in space group P4/mmm."]}, "run_times": {"this_property": ["r²SCAN single point with electric field gradients (12 atoms, 1,372 k-points): 21 s on 16 vCPUs (AMD EPYC).", "r²SCAN single point with electric field gradients (12 atoms, 675 k-points): 37 s on 4 vCPUs (AMD EPYC).", "Together these used 8.1 vCPU-minutes."]}}